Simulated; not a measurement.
{"material": "Cmcm Nb₂B₃(010) on Fm-3m Cu(100)", "family": "joints between two conductors", "design": {"substrate": "Cu", "film": "Nb2B3", "fit": 1}, "method": "One abrupt interface between two stoichiometric slabs in vacuum, at 0 K, with the film strained to the substrate. Indices are on the axes of each space group's standard setting. Each crystal was relaxed beforehand in r²SCAN+rVV10 in VASP. The learned potential PET-MAD ranked its faces and endings, and with D3 chose the arrangement, and but for magnetic metals and some other magnets set the film's thinning and inner displacements and each slab's far face, which DFT holds as they are. r²SCAN+rVV10 in our DFT code (PAW, 480 eV, dipole correction) relaxed up to 6 Å on each side of the interface, and the same atoms of each slab alone, for up to three pairs of endings. The values are those of the pair with the highest work of separation less the cost of its two cuts, which is the potential's less what the bare slabs gain in DFT.", "check_against_measurements": {"summary": "The works were compared with published values for 30 pairs. The 6 pairs of solid elements, whose values rest on estimated surface energies, were 0.27 J/m² off (root mean square), but the 24 of a metal on a carbide, nitride or boride, mostly measured as liquid drops and then raised by 28% (the median by which the solid metals' calculated surface energies exceed their liquids' measured surface tensions), were 1.3 J/m² too high on average, and their differences hardly beat predicting none (1.15 against 1.26 J/m²). The work functions of 41 faces, nearly all of elements, were 0.31 eV off, and 0.11 eV too low on average. Works between other compounds, and the distance, are unchecked. About a fifth of the library was added after this comparison: most of its magnets, ordered alloys and semimetals, every crystal of over 24 atoms, and those with Pr, Nd or a noble gas.", "properties": {"work of separation": {"bar": "missed, with an error in a change of 1.18 J/m², against a bar of 0.45 and 1.44 for predicting no change", "least_change_taken_as_resolved": "1.45 J/m²"}, "contact potential": {"bar": "missed, with an error in a change of 0.41 eV, against a bar of 0.30 and 0.82 for predicting no change", "least_change_taken_as_resolved": "0.45 eV"}}}, "warnings": ["Nothing tests how far the two crystals would react in time, or whether this interface could be grown. Other faces, endings or oxygen contents can give very different values."], "substrate": {"formula": "Cu", "space_group": "Fm-3m", "lattice_lengths_A": [3.569, 3.569, 3.569], "face": "(100)", "cells_in_the_ending": 1, "outer_planes_before_relaxing": "Cu, Cu at 1.8 Å", "bare_work_function_eV": 4.68}, "film": {"formula": "Nb2B3", "space_group": "Cmcm", "lattice_lengths_A": [3.302, 19.476, 3.123], "face": "(010)", "cells_in_the_ending": 1, "outer_planes_before_relaxing": "Nb, B at 0.7 Å, B at 1.7 Å, Nb at 2.6 Å", "on_the_relaxed_bare_face": "each element's outermost atom lies at a depth of 0.0 Å for Nb and 0.7 Å for B", "note": "The lattice lengths are the unstrained crystal's, and the bare levels the strained film's.", "bare_work_function_eV": 4.18}, "fit": "5 cells of Nb₂B₃(010) on 8 of Cu(100), with [201] along [001], in 51.0 Å² and 156 atoms; the film is strained by +2.2% and −3.3% in the plane and +0.4% along its normal", "values": {"work_of_separation_J_per_m2": 3.51, "shortest_distance_across_A": 2.49, "contact_potential_eV": -0.49}, "standard_errors": {}, "definitions": {"work_of_separation_J_per_m2": "The energy to part the interface into two relaxed slabs, with the film still strained.", "shortest_distance_across_A": "The shortest distance between an atom of the substrate and one of the film.", "contact_potential_eV": "The film's work function less the substrate's, on the bare faces that join."}, "search": ["the learned potential PET-MAD, with D3's dispersion, relaxed 32 placings, and has a work of separation of 3.73 J/m² for this one", "Nb₂B₃ ends, before relaxing and in one cell of its face, in Nb, B at 0.7 Å, B at 1.7 Å, Nb at 2.6 Å"], "other_endings": [], "bonding": "shortest distance across 2.49 Å (Nb–Cu, the film's atom first); contacts within 1.17 times their covalent radii and 0.7 Å of both atoms' shortest: Nb–Cu 37.3 per nm² at 2.49–3.18 Å", "structure": {"cell_A": [[5.048, 5.048, 0.0], [-5.048, 5.048, 0.0], [0.0, 0.0, 44.8]], "symbols": "Cu Cu Cu Cu Cu Cu Cu Cu Cu Cu Cu Cu Cu Cu Cu Cu Cu Cu Cu Cu Cu Cu Cu Cu Cu Cu Cu Cu Cu Cu Cu Cu Cu Cu Cu Cu Cu Cu Cu Cu Cu Cu Cu Cu Cu Cu Cu Cu Cu Cu Cu Cu Cu Cu Cu Cu Nb B B Nb B B Nb B B Nb Nb B B Nb B B Nb B B Nb Nb B B Nb B B Nb B B Nb Nb B B Nb B B Nb B B Nb Nb B B Nb B B Nb B B Nb Nb B B Nb B B Nb B B Nb Nb B B Nb B B Nb B B Nb Nb B B Nb B B Nb B B Nb Nb B B Nb B B Nb B B Nb Nb B B Nb B B Nb B B Nb", "substrate_atoms": 56, "positions_from_the_learned_potential_A": [[2.52, 7.57, 7.25], [-1.26, 3.78, 8.97], [-2.52, 2.52, 10.74], [-1.26, 3.79, 12.5], [-2.54, 2.55, 14.24], [-1.29, 3.85, 16.03], [2.53, 7.52, 17.62], [-2.52, 5.05, 7.25], [-1.26, 6.31, 8.97], [-2.52, 5.05, 10.74], [-1.26, 6.31, 12.5], [-2.51, 5.07, 14.26], [-1.27, 6.29, 16.22], [-2.74, 5.15, 18.1], [0.0, 10.09, 7.25], [-3.79, 6.31, 8.97], [0.0, 0.0, 10.74], [1.26, 1.26, 12.5], [-5.02, 5.04, 14.24], [-3.71, 6.34, 16.04], [4.97, 5.09, 17.59], [0.0, 2.52, 7.25], [1.26, 3.78, 8.97], [0.0, 2.52, 10.74], [1.26, 3.79, 12.5], [0.02, 2.54, 14.24], [1.25, 3.77, 16.01], [-0.07, 2.48, 17.65], [0.0, 5.05, 7.25], [1.26, 6.31, 8.97], [0.0, 5.05, 10.74], [1.26, 6.31, 12.5], [-0.03, 5.05, 14.26], [1.19, 6.29, 15.97], [0.0, 4.87, 17.99], [0.0, 7.57, 7.25], [1.26, 8.83, 8.97], [0.0, 7.57, 10.74], [1.26, 8.83, 12.5], [-0.01, 7.55, 14.25], [-3.77, 3.81, 16.01], [0.16, 7.53, 17.9], [-2.52, 7.57, 7.25], [-1.26, 8.83, 8.97], [2.52, 2.52, 10.74], [3.79, 3.79, 12.5], [-2.51, 7.55, 14.26], [-1.23, 8.76, 15.97], [2.65, 2.71, 17.98], [2.52, 5.05, 7.25], [3.79, 6.31, 8.97], [2.52, 5.05, 10.74], [3.79, 6.31, 12.5], [2.51, 5.02, 14.24], [-1.26, 1.28, 15.85], [2.56, 5.09, 17.55], [-0.07, 4.28, 37.55], [-2.09, 3.27, 36.85], [-0.57, 2.77, 35.89], [-1.58, 4.79, 34.98], [-0.57, 2.77, 34.1], [-2.08, 3.27, 33.2], [-0.06, 4.28, 32.32], [-2.08, 3.27, 31.41], [-0.57, 2.77, 30.44], [-1.58, 4.79, 29.7], [-0.57, 2.77, 27.85], [-1.58, 4.79, 27.12], [-0.06, 4.28, 26.14], [-2.08, 3.27, 25.24], [-0.06, 4.28, 24.35], [-1.58, 4.79, 23.45], [0.45, 5.8, 22.56], [-1.57, 4.79, 21.64], [-0.05, 4.28, 20.73], [-1.08, 6.32, 19.95], [-1.08, 1.25, 37.55], [1.95, 5.29, 36.85], [3.47, 4.79, 35.89], [2.46, 6.81, 34.98], [3.47, 4.79, 34.1], [1.95, 5.29, 33.2], [-1.07, 1.25, 32.32], [1.95, 5.29, 31.41], [3.47, 4.79, 30.44], [2.46, 6.81, 29.7], [3.47, 4.79, 27.85], [2.46, 6.81, 27.12], [-1.07, 1.25, 26.14], [1.96, 5.29, 25.24], [-1.07, 1.25, 24.36], [2.46, 6.81, 23.46], [-0.56, 2.77, 22.57], [2.46, 6.82, 21.66], [-1.08, 1.24, 20.76], [-2.02, 3.27, 19.95], [2.96, 3.27, 37.55], [0.94, 2.26, 36.85], [-2.59, 6.8, 35.89], [1.45, 3.78, 34.98], [-2.59, 6.81, 34.1], [0.94, 2.26, 33.2], [2.96, 3.27, 32.32], [0.95, 2.26, 31.41], [-2.59, 6.81, 30.44], [1.45, 3.78, 29.7], [-2.59, 6.81, 27.85], [1.45, 3.78, 27.12], [2.96, 3.27, 26.14], [0.95, 2.26, 25.24], [2.96, 3.27, 24.35], [1.45, 3.78, 23.45], [3.46, 4.78, 22.57], [1.45, 3.78, 21.64], [2.95, 3.28, 20.73], [1.94, 5.33, 19.95], [-3.09, 5.29, 37.55], [-0.07, 9.33, 36.85], [-3.6, 3.78, 35.89], [0.44, 0.75, 34.98], [-3.6, 3.78, 34.1], [-0.07, 9.33, 33.2], [-3.09, 5.29, 32.32], [-0.06, 9.33, 31.41], [-3.6, 3.78, 30.44], [0.44, 0.75, 29.7], [-3.6, 3.78, 27.85], [0.44, 0.75, 27.12], [-3.09, 5.29, 26.14], [-0.06, 9.33, 25.24], [-3.09, 5.29, 24.35], [0.44, 0.75, 23.46], [-2.6, 6.8, 22.55], [0.44, 0.73, 21.65], [-3.1, 5.27, 20.71], [0.94, 2.23, 19.96], [0.94, 7.31, 37.55], [-1.08, 6.3, 36.85], [0.44, 5.8, 35.89], [-0.57, 7.82, 34.98], [0.44, 5.8, 34.1], [-1.08, 6.3, 33.2], [0.95, 7.31, 32.32], [-1.07, 6.3, 31.41], [0.44, 5.8, 30.44], [-0.57, 7.82, 29.7], [0.44, 5.8, 27.85], [-0.57, 7.82, 27.12], [0.94, 7.31, 26.14], [-1.07, 6.3, 25.24], [0.94, 7.31, 24.35], [-0.57, 7.82, 23.46], [-3.6, 3.78, 22.56], [-0.58, 7.82, 21.66], [0.95, 7.32, 20.74], [-0.1, 9.31, 19.96]], "relaxed_positions_A": [[2.52, 7.57, 7.25], [-1.26, 3.78, 8.97], [-2.52, 2.52, 10.74], [-1.26, 3.79, 12.5], [-2.55, 2.55, 14.26], [-1.2, 3.89, 16.02], [2.73, 7.64, 17.6], [-2.52, 5.05, 7.25], [-1.26, 6.31, 8.97], [-2.52, 5.05, 10.74], [-1.26, 6.31, 12.5], [-2.49, 5.06, 14.27], [-1.25, 6.31, 16.56], [-2.89, 5.26, 18.23], [0.0, 10.09, 7.25], [-3.79, 6.31, 8.97], [0.0, 0.0, 10.74], [1.26, 1.26, 12.5], [-5.01, 5.02, 14.26], [-3.66, 6.27, 16.02], [4.87, 4.97, 17.61], [0.0, 2.52, 7.25], [1.26, 3.78, 8.97], [0.0, 2.52, 10.74], [1.26, 3.79, 12.5], [0.03, 2.55, 14.25], [1.28, 3.76, 16.07], [0.09, 2.33, 17.63], [0.0, 5.05, 7.25], [1.26, 6.31, 8.97], [0.0, 5.05, 10.74], [1.26, 6.31, 12.5], [-0.01, 5.07, 14.26], [1.16, 6.35, 15.99], [-0.1, 4.66, 18.17], [0.0, 7.57, 7.25], [1.26, 8.83, 8.97], [0.0, 7.57, 10.74], [1.26, 8.83, 12.5], [-0.02, 7.56, 14.26], [-3.77, 3.79, 16.08], [0.45, 7.37, 18.16], [-2.52, 7.57, 7.25], [-1.26, 8.83, 8.97], [2.52, 2.52, 10.74], [3.79, 3.79, 12.5], [-2.5, 7.54, 14.26], [-1.28, 8.73, 16.0], [2.87, 2.97, 18.24], [2.52, 5.05, 7.25], [3.79, 6.31, 8.97], [2.52, 5.05, 10.74], [3.79, 6.31, 12.5], [2.51, 5.02, 14.26], [-1.24, 1.27, 15.85], [2.45, 5.23, 17.56], [-0.1, 4.29, 37.66], [-2.12, 3.28, 36.96], [-0.61, 2.77, 36.0], [-1.62, 4.79, 35.09], [-0.61, 2.77, 34.2], [-2.12, 3.28, 33.3], [-0.1, 4.29, 32.42], [-2.12, 3.28, 31.51], [-0.61, 2.77, 30.54], [-1.62, 4.79, 29.81], [-0.61, 2.77, 27.95], [-1.62, 4.79, 27.22], [-0.1, 4.29, 26.25], [-2.12, 3.28, 25.34], [-0.1, 4.29, 24.45], [-1.62, 4.8, 23.53], [0.4, 5.8, 22.63], [-1.62, 4.79, 21.7], [-0.09, 4.29, 20.78], [-1.12, 6.31, 20.03], [-1.11, 1.26, 37.66], [1.91, 5.29, 36.96], [3.43, 4.79, 36.0], [2.42, 6.81, 35.09], [3.43, 4.79, 34.2], [1.92, 5.3, 33.3], [-1.11, 1.26, 32.42], [1.92, 5.3, 31.51], [3.43, 4.79, 30.54], [2.42, 6.81, 29.81], [3.43, 4.79, 27.95], [2.42, 6.81, 27.22], [-1.11, 1.26, 26.25], [1.92, 5.3, 25.34], [-1.11, 1.26, 24.45], [2.42, 6.81, 23.54], [-0.6, 2.78, 22.63], [2.42, 6.82, 21.71], [-1.11, 1.26, 20.83], [-2.09, 3.27, 20.0], [2.92, 3.28, 37.66], [0.9, 2.27, 36.96], [-2.63, 6.81, 36.0], [1.41, 3.79, 35.09], [-2.63, 6.81, 34.2], [0.91, 2.27, 33.3], [2.93, 3.28, 32.42], [0.91, 2.27, 31.51], [-2.63, 6.81, 30.54], [1.41, 3.78, 29.81], [-2.63, 6.81, 27.95], [1.41, 3.78, 27.22], [2.93, 3.28, 26.25], [0.91, 2.27, 25.34], [2.92, 3.28, 24.45], [1.41, 3.79, 23.53], [3.43, 4.79, 22.63], [1.41, 3.79, 21.69], [2.91, 3.28, 20.78], [1.92, 5.32, 20.0], [-3.13, 5.3, 37.66], [-0.11, 9.33, 36.96], [-3.64, 3.78, 36.0], [0.4, 0.76, 35.09], [-3.64, 3.78, 34.2], [-0.1, 9.34, 33.3], [-3.13, 5.3, 32.42], [-0.1, 9.34, 31.51], [-3.64, 3.78, 30.54], [0.4, 0.76, 29.81], [-3.64, 3.78, 27.95], [0.4, 0.76, 27.22], [-3.13, 5.3, 26.25], [-0.1, 9.34, 25.34], [-3.13, 5.3, 24.45], [0.4, 0.76, 23.53], [-2.63, 6.81, 22.63], [0.4, 0.75, 21.71], [-3.14, 5.29, 20.78], [0.89, 2.26, 20.01], [0.9, 7.32, 37.66], [-1.12, 6.3, 36.96], [0.4, 5.8, 36.0], [-0.61, 7.82, 35.09], [0.4, 5.8, 34.2], [-1.11, 6.31, 33.3], [0.91, 7.32, 32.42], [-1.11, 6.31, 31.51], [0.4, 5.8, 30.54], [-0.61, 7.82, 29.81], [0.4, 5.8, 27.95], [-0.61, 7.82, 27.22], [0.91, 7.32, 26.25], [-1.11, 6.31, 25.34], [0.91, 7.32, 24.45], [-0.61, 7.82, 23.53], [-3.64, 3.79, 22.63], [-0.61, 7.83, 21.7], [0.91, 7.33, 20.79], [-0.12, 9.34, 20.01]], "largest_force_eV_per_A": 0.054}, "run_times": ["structure search with the learned potential PET-MAD and D3 (156 atoms): 203 s on 16 vCPUs (AMD EPYC).", "r²SCAN+rVV10 relaxation of a slab in our DFT code, 2 runs (56 to 156 atoms): 53 to 537 s each on 16 vCPUs (AMD EPYC).", "r²SCAN+rVV10 single point of a slab in our DFT code (156 atoms): 378 s on 60 vCPUs (AMD EPYC).", "r²SCAN+rVV10 single point of a slab in our DFT code (56 atoms): 96 s on 16 vCPUs (AMD EPYC).", "r²SCAN+rVV10 relaxation of a slab in our DFT code (100 atoms): 187 s on 16 vCPUs (AMD EPYC).", "r²SCAN+rVV10 single point of a slab in our DFT code (100 atoms): 520 s on 16 vCPUs (Intel Xeon)."]}